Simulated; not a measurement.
{"fragment": "BHOCH(CH2N(CH3)2)(CH3)", "formula": "BC5H13NO", "face": "Ni(111)", "about": "Part of a network of reactions for the thermal atomic layer deposition of Ni on itself. The slab was cut from the crystal at rev-vdW-DF2's lattice (a = 3.497 Å), and is 6.1 Å thick, with its lowest 50% of atoms held. It's a magnet in rev-vdW-DF2, with up to 0.7 μB on an atom, and the learned potentials that proposed its structures take no spin. In rev-vdW-DF2's tests of this slab with Cl, CO and an adatom, a finer k-mesh than the energies' moved an energy of adsorption by up to 0.01 eV (0.8%), a wider cell (where the site was the same) by 0.007 eV (0.4%), and more held layers by 0.01 eV (0.6%), where the percentages are of those energies' mean size. r²SCAN+rVV10 makes the clean slab a stronger magnet than rev-vdW-DF2 does (0.81 μB an atom against 0.65), and can stand apart on it: counted from CH₄ and H₂, it puts a C atom 0.48 eV higher, against at most 0.13 on the pure metals without spin.", "method": "Plane-wave PAW DFT. rev-vdW-DF2 made the structures and vibrations, from starts that learned potentials proposed, and r²SCAN+rVV10, optB88-vdW and RPBE are single points on those structures. optB88-vdW is close kin to rev-vdW-DF2, so their agreement shows little, and RPBE has no dispersion, so it binds large fragments too weakly. A star marks what is adsorbed. Each fragment is alone in its cell on a clean face, where a film that grows is crowded and rough. Energies are electronic, with no zero-point energy unless they say so. The slab is Ni64, with its lowest 32 atoms held, in a cell of 0.85 nm² by 25 Å, with a dipole correction. Its k-mesh is 2×2 shifted for structures and 3×3 shifted for energies, which are extrapolated from a Gaussian smearing of 0.2 eV. Each energy had a search for lower electronic states. rev-vdW-DF2's also tested for a magnet, and the other methods have spin only where it found one. Free molecules and solids were relaxed in rev-vdW-DF2 too, in cells and meshes of their own, and each method has one cutoff for them and the slab. Atoms count as bonded within 1.22 times the sum of their covalent radii plus 0.1 Å, and hollows of different stacking aren't told apart. Wavenumbers are with the slab held still, so by the reduced mass the stretch of a bond to one of its atoms is too low, by up to about half where that atom is much the lighter.", "search": "The learned potential PET-MAD relaxed 112 starts, which were made by docking it at random sites. It then tried 96 changes to the lowest. Another learned potential relaxed 144 more starts. DFT relaxed 5 of the proposed structures.", "known_errors": ["Against 9 binding energies of H, O and small molecules on Ru, Rh and Ir, derived from measurements, the mean absolute error was 0.33 eV (29% of the mean size) in rev-vdW-DF2, 0.49 (43%) in r²SCAN+rVV10, 0.33 (29%) in optB88-vdW and 0.29 (25%) in RPBE. In rev-vdW-DF2, all of them were too strong. RPBE's error is mostly that of NH₃ and two alkanes, which it binds too weakly or not at all. In rev-vdW-DF2, 7 differences between them of over 0.2 eV (0.61 on average) were 25% off, and 100% had the right sign. So rev-vdW-DF2 missed our pass mark (0.2 eV and 25%, with differences under 50% off and 85% right in sign). Trends between faces are barely tested. No measured case had a halogen, a precursor or a large ligand, or was on Mo or a compound.", "A random 75 early fragments were searched again, about three times as hard and from another seed. In rev-vdW-DF2 that found a state over 0.1 eV lower (3% of a mean formation energy) in 6 of them, by at most 0.8 eV. The larger ones among them had had about 50 to 65 starts on PET-MAD, where later ones have 112."], "first_starts_that_became_something_else_on_PET-MAD": {"BOCH(CH2N(CH3)2)(CH3)* + H*": 91, "CH3CHCH2N(CH3)CH3* + BHO*": 2, "cyclo[BHN(CH3)2CH2CH(CH3)O]*": 2}, "formation_energy_eV": {"reaction": "BH3(g) + H2O(g) + 5 CH4(g) + NH3(g) → BHOCH(CH2N(CH3)2)(CH3)* + 7.5 H2(g)", "rev-vdW-DF2": 1.02, "r²SCAN+rVV10": 1.38, "optB88-vdW": 0.97, "RPBE": 4.09, "range": "3.12 eV, 167% of their mean size (0.41 eV without RPBE)", "signs": "agree"}, "in_rev-vdW-DF2": {"bonded": "B to 3 Ni; H to 1 Ni; N to 1 Ni", "bonds_to_the_slab_Å": {"B1–Ni(s)": [1.99, 2.04, 2.05], "H2–Ni(s)": [1.57], "N13–Ni(s)": [2.19]}, "own_bonds_Å": {"B1–H2": 1.39, "B1–O3": 1.38, "O3–C4": 1.44, "C4–C6": 1.52, "C4–C10": 1.52, "C10–N13": 1.49, "N13–C14": 1.49, "N13–C18": 1.49}, "bader_charge_e": 0.0, "bader_charges_e": {"B1": 1.04, "O3": -1.3, "C4": 0.47, "C6": 0.03, "C10": 0.3, "N13": -0.9, "C14": 0.28, "C18": 0.27}, "work_function_eV": {"clean": 5.33, "with_it": 3.89}, "d_band_centre_of_the_bonded_atoms_when_clean_eV": -1.46, "moment_of_the_cell_μB": {"clean": 41.45, "with_it": 40.16}, "largest_move_of_a_slab_atom_Å": 0.3, "wavenumbers_cm-1": "70 84 92 116 144 167 200 212 232 255 280 294 321 333 365 436 448 459 471 523 551 792 832 890 913 975 984 1024 1073 1090 1124 1133 1160 1190 1205 1226 1250 1271 1308 1351 1364 1377 1399 1412 1418 1423 1433 1434 1440 1442 1706 2665 2869 2873 2880 2942 2955 2967 2971 3005 3013 3019 3063", "poses_and_their_eV_above_it_on_the_structures_mesh": [["B to 3 Ni; H to 1 Ni; N to 1 Ni", 0.0], ["B to 3 Ni; H to 1 Ni; N to 1 Ni", 0.07], ["B to 3 Ni; H to 1 Ni", 0.17]], "structure_Å": "B1 0.00 0.00 1.46; H2 0.00 1.37 1.71; O3 0.16 -0.61 2.69; C4 -0.02 -2.02 2.84; H5 -0.35 -2.43 1.85; C6 -1.16 -2.26 3.82; H7 -0.91 -1.84 4.81; H8 -1.36 -3.34 3.93; H9 -2.07 -1.78 3.44; C10 1.23 -2.78 3.26; H11 0.96 -3.84 3.21; H12 1.47 -2.54 4.32; N13 2.50 -2.62 2.48; C14 3.39 -3.72 2.93; H15 3.51 -3.70 4.03; H16 2.97 -4.69 2.63; H17 4.38 -3.60 2.46; C18 3.15 -1.35 2.88; H19 2.53 -0.49 2.61; H20 3.32 -1.34 3.97; H21 4.12 -1.27 2.37; Ni(s) 1.22 -0.66 -0.04; Ni(s) -0.02 1.49 0.14; Ni(s) -1.27 -0.67 0.01; Ni(s) 2.42 -2.78 0.30"}, "run_times": ["a search for a fragment's poses with the learned potential PET-MAD (85 atoms): 805 s on 16 vCPUs (AMD EPYC).", "relaxations with a learned potential, and not DFT (85 atoms): 32 s on one shared H100.", "rev-vdW-DF2 relaxation of a slab, 6 runs (64 to 85 atoms): 78 to 1,339 s each on 16 vCPUs (AMD EPYC, Intel Xeon).", "rev-vdW-DF2 single point on a slab, with a search for lower electronic states, 3 runs (64 to 85 atoms): 123 to 237 s each on 16 vCPUs (AMD EPYC).", "r²SCAN+rVV10 single point on a slab, with a search for lower electronic states, 2 runs (64 to 85 atoms): 859 to 1,185 s each on 16 vCPUs (AMD EPYC, Intel Xeon).", "optB88-vdW single point on a slab, with a search for lower electronic states, 2 runs (64 to 85 atoms): 463 to 552 s each on 16 vCPUs (Intel Xeon).", "RPBE single point on a slab, with a search for lower electronic states, 2 runs (64 to 85 atoms): 187 to 367 s each on 16 vCPUs (Intel Xeon).", "rev-vdW-DF2 force constants of an adsorbate by finite differences in the DFT code, 4 runs (85 atoms): 837 to 2,000 s each on 16 vCPUs (AMD EPYC, Intel Xeon)."]}